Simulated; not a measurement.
{"formula": "La2Al3Sn", "space_group": "Pmm2", "property": "electric field gradients and quadrupole couplings", "method": {"name": "r²SCAN", "program": "dft", "known_error": "In our tests on 74 crystals, 83 quadrupole couplings of various elements lay typically 10% from the measured ones, and within 25% four times in five, though small ones can be far off."}, "notes": ["The gradients are for atoms at rest. Vzz is the tensor's principal value of largest size. A coupling is the size of eQVzz/h, for the isotope's tabulated quadrupole moment Q (Stone, IAEA, INDC(NDS)-0833, 2021). A site's number counts its element's sites in the structure's order.", "Spin–orbit coupling is left out, which can move the gradients at and beside Sn. In our tests it moved some heavy elements' by next to nothing, and Bi's in Bi₂Se₃ by over half."], "caution": "Some of these results are doubtful; see the notes after them.", "structure": {"cell": {"a": 4.492, "b": 4.499, "c": 7.803}, "sites": [["La", "1a", 0, 0, 0], ["La", "1b", 0, 0.5, 0.4942], ["Al", "1c", 0.5, 0, 0.3263], ["Al", "1c", 0.5, 0, 0.6517], ["Al", "1d", 0.5, 0.5, 0.1744], ["Sn", "1d", 0.5, 0.5, 0.8332]], "relaxed_in": "r²SCAN", "starting_structure": "a calculated one from the Materials Project"}, "values": {"sites": {"La1": {"Vzz_1e21_V_per_m2": 2.82, "asymmetry": 0.71, "isotope": "139La", "quadrupole_coupling_size_MHz": 14.0, "highest_NQR_line_MHz": 2.85}, "La2": {"Vzz_1e21_V_per_m2": 3.14, "asymmetry": 0.78, "isotope": "139La", "quadrupole_coupling_size_MHz": 15.6, "highest_NQR_line_MHz": 3.13}, "Al1": {"Vzz_1e21_V_per_m2": 0.62, "asymmetry": 0.29, "Vzz_axis": "along a", "isotope": "27Al", "quadrupole_coupling_size_MHz": 2.21, "highest_NQR_line_MHz": 0.651}, "Al2": {"Vzz_1e21_V_per_m2": 0.98, "asymmetry": 0.39, "Vzz_axis": "along b", "isotope": "27Al", "quadrupole_coupling_size_MHz": 3.48, "highest_NQR_line_MHz": 1.01}, "Al3": {"Vzz_1e21_V_per_m2": -1.11, "asymmetry": 0.83, "Vzz_axis": "along b", "isotope": "27Al", "quadrupole_coupling_size_MHz": 3.95, "highest_NQR_line_MHz": 1.08}, "Sn": {"Vzz_1e21_V_per_m2": -5.32, "asymmetry": 0.01}}}, "ground_state": {"method": "r²SCAN", "program": "dft", "energy_above_hull_meV_per_atom": 0, "magnetic_order": "none"}, "notes_on_the_results": {"notes": ["By Löwdin's projections, Al1's p orbital along the axis of Vzz holds 0.85 electrons, and the two across it 0.78 each on average; Al2's p orbital along the axis of Vzz holds 0.68 electrons, and the two across it 0.81 each on average; Al3's p orbital along the axis of Vzz holds 0.78 electrons, and the two across it 0.78 each on average. These counts move charge from anions to cations, so they compare only between sites with like neighbours, and to about 0.03 electron. In our tests an imbalance of under 0.2 electron followed the gradient poorly.", "At La1, La2 and Sn, a coarser mesh of k-points may change the gradient by up to a quarter, or by 0.04 × 10²¹ V/m² where it is small.", "Where the asymmetry is near 1, Vzz's sign and axis say little."]}, "run_times": {"this_property": ["r²SCAN single point with electric field gradients (6 atoms, 2,548 k-points): 22 s on 16 vCPUs (AMD EPYC).", "r²SCAN single point with electric field gradients (6 atoms, 1,176 k-points): 27 s on 4 vCPUs (AMD EPYC).", "r²SCAN single point (6 atoms, 630 k-points): 21 s on 4 vCPUs (AMD EPYC).", "Together these used 9.1 vCPU-minutes."]}}